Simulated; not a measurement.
{"formula": "ZnVSi2O6", "space_group": "C2/c", "property": "orbital make-up of the electronic states", "method": {"name": "r²SCAN+U (U = 1 eV on V), with Löwdin's projections of the states", "program": "our DFT code", "known_error": "In our tests on eleven compounds of Cr to Ni, VASP's U, which acts on other orbitals than our DFT code's, gave the d states 1 to 9 points more of the valence edge, in one made the lowest empty state another band's, and moved the d states' centre up by up to 0.4 eV and the anion's p down by up to 0.6 in the five where those were compared, while another choice of orbitals often changes a share by 10 to 60% of itself."}, "notes": ["Our DFT code projects the states on free atoms' orbitals, made orthogonal by Löwdin's method, and our own script averages over energy, so counts and shares are approximate.", "A shell's centre is the mean energy of the middle 80% of its filled states, over all its element's atoms, and its marks are the means around their 10% and 90% points. Its count includes its share of the bonds, so a formally empty shell has one too.", "What a shell has below the lowest energy that is counted, as in the 2s bands of N, O and F, is left out, so its count can be short.", "In our tests against measurement (in arXiv:1505.05245 and arXiv:2007.11150), r²SCAN put the d states of Zn and Cd 1.6 to 3.2 eV too high.", "Energies are from the valence-band top, and states are counted down to −12 eV, or −17 for Zn 3d. A shell may have gaps between its marks, so its centre is a mean and needn't be a level. Weight in a distant band can pull a mark far out, and the centre too.", "The U lowers the filled states of the shell that it acts on and raises the empty ones, so these figures depend on its size.", "The shares of the highest filled and the lowest empty state are means over any states that are degenerate with them. Those within 0.3 eV can differ, since a flatter band nearby can outweigh that state.", "The remaining notes are on the crystal's structure and ground state.", "In our tests on oxides, the gap in r²SCAN with a U missed measured ones by 0.5 eV on average, and was about as often too wide as too narrow.", "r²SCAN+U can choose the wrong magnetic order, or give one to a crystal that really has none."], "caution": "Some of these results are doubtful; see the notes after them.", "values": {"filled_shells": {"Zn 3d": {"electrons_per_atom": 9.9, "centre_eV": -7.13, "lower_mark_eV": -8.3, "upper_mark_eV": -4.9}, "V 3d": {"electrons_per_atom": 3.5, "centre_eV": -0.79, "lower_mark_eV": -5.9, "upper_mark_eV": 0.0}, "Si 3p": {"electrons_per_atom": 0.9, "centre_eV": -7.58, "lower_mark_eV": -9.7, "upper_mark_eV": -5.0}, "O 2p": {"electrons_per_atom": 5.2, "centre_eV": -5.82, "lower_mark_eV": -9.1, "upper_mark_eV": -3.7}}, "shares_within_0.3_eV_of_the_valence_band_top_percent": {"V 3d": 91, "O 2p": 7, "the rest": 1}, "shares_within_0.3_eV_of_the_conduction_band_bottom_percent": {"O 2p": 7, "V 3d": 2, "Si 3p": 1, "Zn 3d": 1, "the rest": 89}, "shares_of_the_highest_filled_state_percent": {"V 3d": 90, "O 2p": 9, "Si 3p": 1, "the rest": 1}, "shares_of_the_lowest_empty_state_percent": {"O 2p": 5, "V 3d": 2, "Zn 3d": 1, "Si 3p": 1, "the rest": 92}}, "structure": {"cell": {"a": 9.743, "b": 9.196, "c": 5.314, "beta": 109.99}, "sites": [["Zn", "4e", 0, 0.241, 0.25], ["V", "4e", 0, 0.9059, 0.25], ["Si", "8f", 0.1948, 0.415, 0.7238], ["O", "8f", 0.1175, 0.2606, 0.6221], ["O", "8f", 0.1271, 0.0864, 0.163], ["O", "8f", 0.1426, 0.4748, 0.9662]], "relaxed_in": "r²SCAN+U (U = 1 eV on V)", "starting_structure": "a calculated one from the Alexandria database"}, "ground_state": {"method": "r²SCAN+U", "program": "our DFT code", "energy_above_hull_meV_per_atom": 39, "magnetic_order": "antiferromagnetic"}, "notes_on_the_results": {"notes": ["The rest of the states lies in shells that aren't named, such as most elements' outer s, or in no orbital, as between the atoms. At the conduction-band bottom it is so large that the named shells are a poor description. Most metals' empty p shells aren't projected on, so their neighbours' counts and shares take in part of that weight."]}, "run_times": {"this_property": ["Our DFT code, r²SCAN+U single point with density of states (20 atoms, 80 k-points, 891-point k-mesh for the density of states, spin-polarised): 1.8 min on 16 vCPUs (AMD EPYC)."]}}